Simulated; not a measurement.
{"material": "amorphous Si₀.₈Nb₀.₂O₁.₈N₀.₂ on GaN", "family": "amorphous insulators on GaN and silicon carbide", "design": {"channel": "GaN", "host": "Si", "guest": "Nb", "share": 0.2, "nitrogen": 0.1}, "what": "one periodic stack of amorphous Si₀.₈Nb₀.₂O₁.₈N₀.₂ and GaN(0001), with two interfaces", "formula": "Ga120Nb8H18N130O78Si32", "method": "Quenched from the melt with the learned potential PET-MAD, and partly relaxed in r²SCAN with the channel's inner planes held. The barriers use this stack's line-up, HSE06 edges for the channel, and dielectric-dependent PBE0 edges for the vibrating glass. The channel is two mirrored halves, whose backs are capped with hydrogen and face each other across a gap.", "check_against_measurements": {"summary": "Barriers for holes were compared with 18 photoemission values from three groups, mostly of simple oxides on GaN. A change of insulator within one group's values was 0.63 eV off, against 1.03 eV for predicting no change, but among the metal oxides alone it was hardly better than predicting no change. Barriers for electrons failed the same check (1.6 eV off, no better than no change), and oxynitrides, the interface's own dipole and the other properties are unchecked.", "properties": {"barrier for holes": {"bar": "missed, with an error in a change of 0.63 eV, where 0.5 was allowed and predicting no change gives 1.03", "least_change_taken_as_resolved": "0.65 eV"}}, "failed": {"barrier for electrons": "an error in a change of 1.63 eV, against a bar of 0.50 and 1.60 for predicting no change"}}, "known_limit": "Against 12 measured cases on GaN and SiC, ten of this method's conduction edges were within about 0.8 eV, as often high as low. MgO's was about 3 eV too low, and that of an oxide of Al and Ti 1.5 eV too high. So a change in the barrier for electrons between insulators was no better than predicting none.", "caveats": ["By our own rule, a cell is partly crystallised if its cations' strongest Bragg peak is over half a perfect crystal's. Glassy ones have 0.15 to 0.4 of it, and some lie between.", "The hybrid's gaps of these glasses can miss those of real films by about 2 eV either way. Silica's is 9.9 eV against a measured 8.9 (Afanas'ev and Stesmans, 2000), and MgO's barriers on GaN are 2.3 eV for holes and 0.1 for electrons, against a measured 1.2 and 2.8 (Supardan and colleagues, 2019)."], "against_photoemission": "This very pair wasn't compared. In the check's SiO₂ on GaN, the barrier for holes is within 0.1 eV of the median of 2 series of measurements (whose values span 1.2 eV). Nitrogen moves the valence edge, and this design may miss by another amount.", "quench_ps": 13.8, "partly_crystallised": false, "strongest_bragg_peak_of_the_cations": 0.213, "barriers_ev": {"electrons": 2.414, "holes": 0.815}, "r2scan_gap_at_one_k_point_ev": 0.114, "largest_force_left_ev_angstrom": 0.211, "structure_from_learned_potential": {"lattice_angstrom": [[9.567, 5.524, 0.0], [-9.567, 5.524, 0.0], [0.0, 0.0, 47.545]], "sites_fractional": [["Ga", 0.0059, 0.5074, 0.592], ["Ga", 0.1705, 0.838, 0.5875], ["Ga", 0.9952, 0.9963, 0.5893], ["Ga", 0.1677, 0.3337, 0.5887], ["Ga", 0.3398, 0.6724, 0.5904], ["Ga", 0.333, 0.1669, 0.5904], ["Ga", 0.5032, 0.4961, 0.5905], ["Ga", 0.6723, 0.8372, 0.5887], ["Ga", 0.5065, 0.0016, 0.5878], ["Ga", 0.6666, 0.3319, 0.5875], ["Ga", 0.8362, 0.6672, 0.5888], ["Ga", 0.8424, 0.1803, 0.591], ["N", 0.174, 0.6715, 0.5764], ["N", 0.34, 0.0033, 0.5768], ["N", 0.165, 0.1632, 0.5768], ["N", 0.3382, 0.5027, 0.5781], ["N", 0.5066, 0.8364, 0.5757], ["N", 0.4993, 0.3302, 0.5752], ["N", 0.668, 0.6681, 0.5775], ["N", 0.8344, 0.0072, 0.5769], ["N", 0.67, 0.1674, 0.5758], ["N", 0.8346, 0.4981, 0.5768], ["N", 0.0016, 0.8354, 0.575], ["N", 0.0064, 0.3438, 0.5761], ["Ga", 0.1673, 0.6664, 0.5355], ["Ga", 0.3343, 0.0008, 0.5352], ["Ga", 0.1664, 0.1659, 0.5355], ["Ga", 0.3341, 0.5005, 0.536], ["Ga", 0.5006, 0.8334, 0.5348], ["Ga", 0.4996, 0.3327, 0.5349], ["Ga", 0.6667, 0.6664, 0.5356], ["Ga", 0.8337, 0.0017, 0.5355], ["Ga", 0.6677, 0.1667, 0.5349], ["Ga", 0.8344, 0.4997, 0.5355], ["Ga", 0.0, 0.8338, 0.5346], ["Ga", 0.0004, 0.3351, 0.5355], ["N", 0.0, 0.5, 0.522], ["N", 0.1667, 0.8333, 0.522], ["N", 0.0, 0.0, 0.522], ["N", 0.1667, 0.3333, 0.522], ["N", 0.3333, 0.6667, 0.522], ["N", 0.3333, 0.1667, 0.522], ["N", 0.5, 0.5, 0.522], ["N", 0.6667, 0.8333, 0.522], ["N", 0.5, 0.0, 0.522], ["N", 0.6667, 0.3333, 0.522], ["N", 0.8333, 0.6667, 0.522], ["N", 0.8333, 0.1667, 0.522], ["Ga", 0.0, 0.5, 0.4809], ["Ga", 0.1667, 0.8333, 0.4809], ["Ga", 0.0, 0.0, 0.4809], ["Ga", 0.1667, 0.3333, 0.4809], ["Ga", 0.3333, 0.6667, 0.4809], ["Ga", 0.3333, 0.1667, 0.4809], ["Ga", 0.5, 0.5, 0.4809], ["Ga", 0.6667, 0.8333, 0.4809], ["Ga", 0.5, 0.0, 0.4809], ["Ga", 0.6667, 0.3333, 0.4809], ["Ga", 0.8333, 0.6667, 0.4809], ["Ga", 0.8333, 0.1667, 0.4809], ["N", 0.1667, 0.6667, 0.4674], ["N", 0.3333, 1.0, 0.4674], ["N", 0.1667, 0.1667, 0.4674], ["N", 0.3333, 0.5, 0.4674], ["N", 0.5, 0.8333, 0.4674], ["N", 0.5, 0.3333, 0.4674], ["N", 0.6667, 0.6667, 0.4674], ["N", 0.8333, 1.0, 0.4674], ["N", 0.6667, 0.1667, 0.4674], ["N", 0.8333, 0.5, 0.4674], ["N", 0.0, 0.8333, 0.4674], ["N", 1.0, 0.3333, 0.4674], ["Ga", 0.1667, 0.6667, 0.4263], ["Ga", 0.3333, 1.0, 0.4263], ["Ga", 0.1667, 0.1667, 0.4263], ["Ga", 0.3333, 0.5, 0.4263], ["Ga", 0.5, 0.8333, 0.4263], ["Ga", 0.5, 0.3333, 0.4263], ["Ga", 0.6667, 0.6667, 0.4263], ["Ga", 0.8333, 1.0, 0.4263], ["Ga", 0.6667, 0.1667, 0.4263], ["Ga", 0.8333, 0.5, 0.4263], ["Ga", 0.0, 0.8333, 0.4263], ["Ga", 1.0, 0.3333, 0.4263], ["N", 0.0, 0.5, 0.4128], ["N", 0.1667, 0.8333, 0.4128], ["N", 0.0, 0.0, 0.4128], ["N", 0.1667, 0.3333, 0.4128], ["N", 0.3333, 0.6667, 0.4128], ["N", 0.3333, 0.1667, 0.4128], ["N", 0.5, 0.5, 0.4128], ["N", 0.6667, 0.8333, 0.4128], ["N", 0.5, 0.0, 0.4128], ["N", 0.6667, 0.3333, 0.4128], ["N", 0.8333, 0.6667, 0.4128], ["N", 0.8333, 0.1667, 0.4128], ["Ga", 0.0, 0.5, 0.3716], ["Ga", 0.1667, 0.8333, 0.3716], ["Ga", 0.0, 0.0, 0.3716], ["Ga", 0.1667, 0.3333, 0.3716], ["Ga", 0.3333, 0.6667, 0.3716], ["Ga", 0.3333, 0.1667, 0.3716], ["Ga", 0.5, 0.5, 0.3716], ["Ga", 0.6667, 0.8333, 0.3716], ["Ga", 0.5, 0.0, 0.3716], ["Ga", 0.6667, 0.3333, 0.3716], ["Ga", 0.8333, 0.6667, 0.3716], ["Ga", 0.8333, 0.1667, 0.3716], ["N", 0.1667, 0.6667, 0.3582], ["N", 0.3333, 1.0, 0.3582], ["N", 0.1667, 0.1667, 0.3582], ["N", 0.3333, 0.5, 0.3582], ["N", 0.5, 0.8333, 0.3582], ["N", 0.5, 0.3333, 0.3582], ["N", 0.6667, 0.6667, 0.3582], ["N", 0.8333, 1.0, 0.3582], ["N", 0.6667, 0.1667, 0.3582], ["N", 0.8333, 0.5, 0.3582], ["N", 0.0, 0.8333, 0.3582], ["N", 1.0, 0.3333, 0.3582], ["H", 0.3333, 1.0, 0.3367], ["H", 0.1667, 0.1667, 0.3367], ["H", 0.3333, 0.5, 0.3367], ["H", 0.5, 0.8333, 0.3367], ["H", 0.6667, 0.6667, 0.3367], ["H", 0.6667, 0.1667, 0.3367], ["H", 0.8333, 0.5, 0.3367], ["H", 0.0, 0.8333, 0.3367], ["H", 1.0, 0.3333, 0.3367], ["Ga", 0.996, 0.5055, 0.997], ["Ga", 0.1668, 0.8382, 0.0029], ["Ga", 0.0088, 0.0123, 0.9999], ["Ga", 0.1635, 0.3378, 0.9968], ["Ga", 0.335, 0.6712, 0.0047], ["Ga", 0.3349, 0.1665, 0.9992], ["Ga", 0.5005, 0.4994, 0.0015], ["Ga", 0.6694, 0.8333, 0.9998], ["Ga", 0.4916, 0.9947, 0.0017], ["Ga", 0.6693, 0.3366, 0.001], ["Ga", 0.8283, 0.6648, 0.002], ["Ga", 0.8286, 0.167, 0.9997], ["N", 0.1663, 0.6684, 0.0128], ["N", 0.3295, 0.0018, 0.016], ["N", 0.1753, 0.1798, 0.0136], ["N", 0.3318, 0.5016, 0.013], ["N", 0.5049, 0.8333, 0.0141], ["N", 0.5006, 0.3332, 0.0132], ["N", 0.6654, 0.6684, 0.0145], ["N", 0.8344, 0.0015, 0.0123], ["N", 0.6593, 0.1625, 0.0137], ["N", 0.8359, 0.5039, 0.0148], ["N", 0.9978, 0.8376, 0.0132], ["N", 0.9967, 0.338, 0.0115], ["Ga", 0.1651, 0.666, 0.055], ["Ga", 0.3332, 0.0011, 0.0558], ["Ga", 0.1688, 0.1692, 0.0543], ["Ga", 0.3325, 0.4985, 0.0547], ["Ga", 0.5018, 0.8341, 0.0554], ["Ga", 0.4999, 0.3324, 0.0545], ["Ga", 0.6665, 0.667, 0.0552], ["Ga", 0.8337, 0.0004, 0.0542], ["Ga", 0.6659, 0.1663, 0.0546], ["Ga", 0.8342, 0.5002, 0.0551], ["Ga", 0.9993, 0.8344, 0.0547], ["Ga", 0.0, 0.3344, 0.0534], ["N", 0.0, 0.5, 0.0681], ["N", 0.1667, 0.8333, 0.0681], ["N", 0.0, 0.0, 0.0681], ["N", 0.1667, 0.3333, 0.0681], ["N", 0.3333, 0.6667, 0.0681], ["N", 0.3333, 0.1667, 0.0681], ["N", 0.5, 0.5, 0.0681], ["N", 0.6667, 0.8333, 0.0681], ["N", 0.5, 0.0, 0.0681], ["N", 0.6667, 0.3333, 0.0681], ["N", 0.8333, 0.6667, 0.0681], ["N", 0.8333, 0.1667, 0.0681], ["Ga", 0.0, 0.5, 0.1093], ["Ga", 0.1667, 0.8333, 0.1093], ["Ga", 0.0, 0.0, 0.1093], ["Ga", 0.1667, 0.3333, 0.1093], ["Ga", 0.3333, 0.6667, 0.1093], ["Ga", 0.3333, 0.1667, 0.1093], ["Ga", 0.5, 0.5, 0.1093], ["Ga", 0.6667, 0.8333, 0.1093], ["Ga", 0.5, 0.0, 0.1093], ["Ga", 0.6667, 0.3333, 0.1093], ["Ga", 0.8333, 0.6667, 0.1093], ["Ga", 0.8333, 0.1667, 0.1093], ["N", 0.1667, 0.6667, 0.1227], ["N", 0.3333, 1.0, 0.1227], ["N", 0.1667, 0.1667, 0.1227], ["N", 0.3333, 0.5, 0.1227], ["N", 0.5, 0.8333, 0.1227], ["N", 0.5, 0.3333, 0.1227], ["N", 0.6667, 0.6667, 0.1227], ["N", 0.8333, 1.0, 0.1227], ["N", 0.6667, 0.1667, 0.1227], ["N", 0.8333, 0.5, 0.1227], ["N", 0.0, 0.8333, 0.1227], ["N", 1.0, 0.3333, 0.1227], ["Ga", 0.1667, 0.6667, 0.1639], ["Ga", 0.3333, 1.0, 0.1639], ["Ga", 0.1667, 0.1667, 0.1639], ["Ga", 0.3333, 0.5, 0.1639], ["Ga", 0.5, 0.8333, 0.1639], ["Ga", 0.5, 0.3333, 0.1639], ["Ga", 0.6667, 0.6667, 0.1639], ["Ga", 0.8333, 1.0, 0.1639], ["Ga", 0.6667, 0.1667, 0.1639], ["Ga", 0.8333, 0.5, 0.1639], ["Ga", 0.0, 0.8333, 0.1639], ["Ga", 1.0, 0.3333, 0.1639], ["N", 0.0, 0.5, 0.1773], ["N", 0.1667, 0.8333, 0.1773], ["N", 0.0, 0.0, 0.1773], ["N", 0.1667, 0.3333, 0.1773], ["N", 0.3333, 0.6667, 0.1773], ["N", 0.3333, 0.1667, 0.1773], ["N", 0.5, 0.5, 0.1773], ["N", 0.6667, 0.8333, 0.1773], ["N", 0.5, 0.0, 0.1773], ["N", 0.6667, 0.3333, 0.1773], ["N", 0.8333, 0.6667, 0.1773], ["N", 0.8333, 0.1667, 0.1773], ["Ga", 0.0, 0.5, 0.2185], ["Ga", 0.1667, 0.8333, 0.2185], ["Ga", 0.0, 0.0, 0.2185], ["Ga", 0.1667, 0.3333, 0.2185], ["Ga", 0.3333, 0.6667, 0.2185], ["Ga", 0.3333, 0.1667, 0.2185], ["Ga", 0.5, 0.5, 0.2185], ["Ga", 0.6667, 0.8333, 0.2185], ["Ga", 0.5, 0.0, 0.2185], ["Ga", 0.6667, 0.3333, 0.2185], ["Ga", 0.8333, 0.6667, 0.2185], ["Ga", 0.8333, 0.1667, 0.2185], ["N", 0.1667, 0.6667, 0.232], ["N", 0.3333, 1.0, 0.232], ["N", 0.1667, 0.1667, 0.232], ["N", 0.3333, 0.5, 0.232], ["N", 0.5, 0.8333, 0.232], ["N", 0.5, 0.3333, 0.232], ["N", 0.6667, 0.6667, 0.232], ["N", 0.8333, 1.0, 0.232], ["N", 0.6667, 0.1667, 0.232], ["N", 0.8333, 0.5, 0.232], ["N", 0.0, 0.8333, 0.232], ["N", 1.0, 0.3333, 0.232], ["H", 0.3333, 1.0, 0.2534], ["H", 0.1667, 0.1667, 0.2534], ["H", 0.3333, 0.5, 0.2534], ["H", 0.5, 0.8333, 0.2534], ["H", 0.6667, 0.6667, 0.2534], ["H", 0.6667, 0.1667, 0.2534], ["H", 0.8333, 0.5, 0.2534], ["H", 0.0, 0.8333, 0.2534], ["H", 1.0, 0.3333, 0.2534], ["O", 0.8211, 0.3, 0.9168], ["Si", 0.0293, 0.0479, 0.9325], ["O", 0.5565, 0.0035, 0.6303], ["Si", 0.4849, 0.9702, 0.7495], ["Si", 0.492, 0.0991, 0.9077], ["Nb", 0.9834, 0.7193, 0.9434], ["Nb", 0.082, 0.5173, 0.7096], ["O", 0.2309, 0.9858, 0.8067], ["O", 0.5722, 0.4843, 0.7204], ["O", 0.0388, 0.5765, 0.6285], ["Si", 0.5678, 0.2226, 0.8624], ["O", 0.5491, 0.771, 0.8199], ["O", 0.8191, 0.6584, 0.9629], ["O", 0.3794, 0.6247, 0.9401], ["O", 0.4007, 0.9055, 0.9688], ["Si", 0.9319, 0.2119, 0.7373], ["Nb", 0.0148, 0.2317, 0.6563], ["Si", 0.2121, 0.8506, 0.8904], ["N", 0.8951, 0.1802, 0.8653], ["O", 0.576, 0.1315, 0.9367], ["O", 0.2284, 0.9492, 0.8635], ["N", 0.2478, 0.5313, 0.852], ["O", 0.997, 0.1094, 0.7332], ["Si", 0.4202, 0.4639, 0.7246], ["O", 0.2595, 0.2886, 0.8604], ["O", 0.2203, 0.0935, 0.7568], ["O", 0.1494, 0.4918, 0.9079], ["O", 0.1705, 0.0817, 0.9135], ["O", 0.109, 0.1271, 0.6685], ["O", 0.5954, 0.1061, 0.8821], ["Si", 0.2318, 0.3843, 0.8369], ["O", 0.5254, 0.4563, 0.6269], ["O", 0.1508, 0.8535, 0.6265], ["Nb", 0.834, 0.1466, 0.9004], ["Si", 0.4149, 0.7385, 0.7051], ["O", 0.75, 0.717, 0.8057], ["O", 0.1603, 0.3989, 0.9607], ["O", 0.7234, 0.8974, 0.7752], ["O", 0.3333, 0.9406, 0.7582], ["N", 0.4692, 0.2317, 0.8925], ["O", 0.7288, 0.3633, 0.9646], ["Si", 0.3284, 0.9984, 0.834], ["Si", 0.5299, 0.6345, 0.9451], ["O", 0.8665, 0.6754, 0.6261], ["Si", 0.7457, 0.8355, 0.9275], ["N", 0.8444, 0.2256, 0.6292], ["O", 0.3516, 0.4311, 0.8131], ["O", 0.8415, 0.0542, 0.6663], ["Si", 0.1445, 0.5509, 0.8767], ["Si", 0.6852, 0.2004, 0.707], ["Nb", 0.1939, 0.026, 0.655], ["O", 0.6494, 0.1611, 0.6742], ["O", 0.6228, 0.2753, 0.6277], ["O", 0.9176, 0.7395, 0.7205], ["O", 0.5217, 0.6335, 0.7755], ["O", 0.8222, 0.82, 0.676], ["N", 0.912, 0.8757, 0.9299], ["N", 0.3421, 0.1698, 0.6306], ["O", 0.0818, 0.2759, 0.8223], ["Si", 0.9181, 0.2198, 0.8313], ["Si", 0.2409, 0.4718, 0.9324], ["O", 0.5599, 0.0926, 0.7263], ["O", 0.0363, 0.5982, 0.7409], ["Si", 0.7352, 0.0439, 0.7842], ["O", 0.7552, 0.5667, 0.6798], ["O", 0.7973, 0.1583, 0.962], ["O", 0.3528, 0.1241, 0.9621], ["Si", 0.8789, 0.7204, 0.688], ["O", 0.5236, 0.3312, 0.6742], ["Si", 0.7556, 0.5744, 0.7986], ["Si", 0.4545, 0.4719, 0.7864], ["Si", 0.8626, 0.4501, 0.843], ["Si", 0.5219, 0.8435, 0.6436], ["O", 0.8175, 0.5926, 0.7663], ["O", 0.1351, 0.3095, 0.6263], ["O", 0.2357, 0.7247, 0.8778], ["O", 0.2517, 0.6803, 0.698], ["O", 0.6455, 0.7956, 0.9596], ["O", 0.6302, 0.6756, 0.9174], ["Si", 0.0137, 0.7014, 0.6383], ["Si", 0.6401, 0.7591, 0.7947], ["O", 0.3603, 0.8689, 0.8299], ["O", 0.8423, 0.1758, 0.7653], ["O", 0.7164, 0.362, 0.8607], ["O", 0.0852, 0.371, 0.6816], ["O", 0.8342, 0.2102, 0.712], ["O", 0.3138, 0.3871, 0.9175], ["Si", 0.322, 0.9719, 0.9514], ["O", 0.0643, 0.8252, 0.7663], ["O", 0.289, 0.0229, 0.683], ["O", 0.0157, 0.5861, 0.9605], ["O", 0.5083, 0.8255, 0.6773], ["O", 0.5085, 0.5056, 0.9634], ["N", 0.3511, 0.3943, 0.7573], ["O", 0.0606, 0.7571, 0.906], ["O", 0.9885, 0.5048, 0.8669], ["Si", 0.2127, 0.9575, 0.7736], ["O", 0.1521, 0.8665, 0.9618], ["O", 0.9587, 0.5109, 0.6871], ["O", 0.8012, 0.0798, 0.815], ["N", 0.8586, 0.564, 0.8218], ["O", 0.0627, 0.0884, 0.9649], ["O", 0.3009, 0.3179, 0.7075], ["O", 0.6707, 0.8459, 0.6325], ["Nb", 0.3026, 0.2434, 0.8952], ["O", 0.5795, 0.0171, 0.7776], ["Si", 0.8273, 0.9192, 0.6511], ["Si", 0.4959, 0.3121, 0.641], ["Nb", 0.1947, 0.2273, 0.7393], ["O", 0.5865, 0.4517, 0.7936], ["O", 0.0234, 0.7662, 0.67], ["Si", 0.684, 0.1715, 0.6415], ["O", 0.4688, 0.8336, 0.7329], ["O", 0.9955, 0.1609, 0.9178], ["O", 0.7049, 0.352, 0.7128], ["O", 0.5085, 0.8064, 0.8764], ["O", 0.0798, 0.3602, 0.7373], ["O", 0.726, 0.9527, 0.9116], ["O", 0.3911, 0.7248, 0.6274], ["Nb", 0.4095, 0.7436, 0.8469], ["Si", 0.9584, 0.6857, 0.7493], ["N", 0.3353, 0.9535, 0.9155], ["Si", 0.6405, 0.434, 0.6967], ["Si", 0.736, 0.2466, 0.9464], ["O", 0.8847, 0.3411, 0.8232], ["N", 0.4667, 0.1553, 0.8353], ["O", 0.4228, 0.5982, 0.7112], ["O", 0.9504, 0.9612, 0.6277]]}, "structure_after_r2scan": {"lattice_angstrom": [[9.567, 5.524, 0.0], [-9.567, 5.524, 0.0], [0.0, 0.0, 47.545]], "sites_fractional": [["Ga", 0.0033, 0.5048, 0.5921], ["Ga", 0.1674, 0.834, 0.5887], ["Ga", 0.9927, 0.9936, 0.5894], ["Ga", 0.165, 0.3309, 0.5896], ["Ga", 0.3366, 0.6688, 0.5902], ["Ga", 0.3298, 0.1632, 0.5916], ["Ga", 0.5011, 0.4928, 0.5913], ["Ga", 0.6696, 0.8346, 0.5882], ["Ga", 0.5036, 0.9985, 0.5879], ["Ga", 0.6638, 0.3287, 0.5881], ["Ga", 0.834, 0.664, 0.5894], ["Ga", 0.8396, 0.1783, 0.5911], ["N", 0.1718, 0.6694, 0.5764], ["N", 0.3364, 0.9996, 0.5772], ["N", 0.163, 0.1609, 0.5771], ["N", 0.3364, 0.4996, 0.5783], ["N", 0.504, 0.8337, 0.5755], ["N", 0.4966, 0.3269, 0.5757], ["N", 0.6659, 0.6648, 0.5776], ["N", 0.8324, 0.0048, 0.5767], ["N", 0.6672, 0.1649, 0.5757], ["N", 0.8318, 0.4951, 0.5769], ["N", 0.9995, 0.8322, 0.5754], ["N", 0.0045, 0.3413, 0.5762], ["Ga", 0.1671, 0.6665, 0.5356], ["Ga", 0.3337, 0.0005, 0.5356], ["Ga", 0.1664, 0.1658, 0.5359], ["Ga", 0.3339, 0.5, 0.5363], ["Ga", 0.5002, 0.8332, 0.5348], ["Ga", 0.4992, 0.3322, 0.5353], ["Ga", 0.6664, 0.6658, 0.5358], ["Ga", 0.8337, 0.0016, 0.5355], ["Ga", 0.6674, 0.1666, 0.535], ["Ga", 0.8339, 0.4993, 0.5357], ["Ga", 1.0, 0.8335, 0.535], ["Ga", 0.0005, 0.335, 0.5357], ["N", 0.0, 0.5, 0.522], ["N", 0.1667, 0.8333, 0.522], ["N", 0.0, 0.0, 0.522], ["N", 0.1667, 0.3333, 0.522], ["N", 0.3333, 0.6667, 0.522], ["N", 0.3333, 0.1667, 0.522], ["N", 0.5, 0.5, 0.522], ["N", 0.6667, 0.8333, 0.522], ["N", 0.5, 0.0, 0.522], ["N", 0.6667, 0.3333, 0.522], ["N", 0.8333, 0.6667, 0.522], ["N", 0.8333, 0.1667, 0.522], ["Ga", 0.0, 0.5, 0.4809], ["Ga", 0.1667, 0.8333, 0.4809], ["Ga", 0.0, 0.0, 0.4809], ["Ga", 0.1667, 0.3333, 0.4809], ["Ga", 0.3333, 0.6667, 0.4809], ["Ga", 0.3333, 0.1667, 0.4809], ["Ga", 0.5, 0.5, 0.4809], ["Ga", 0.6667, 0.8333, 0.4809], ["Ga", 0.5, 0.0, 0.4809], ["Ga", 0.6667, 0.3333, 0.4809], ["Ga", 0.8333, 0.6667, 0.4809], ["Ga", 0.8333, 0.1667, 0.4809], ["N", 0.1667, 0.6667, 0.4674], ["N", 0.3333, 1.0, 0.4674], ["N", 0.1667, 0.1667, 0.4674], ["N", 0.3333, 0.5, 0.4674], ["N", 0.5, 0.8333, 0.4674], ["N", 0.5, 0.3333, 0.4674], ["N", 0.6667, 0.6667, 0.4674], ["N", 0.8333, 1.0, 0.4674], ["N", 0.6667, 0.1667, 0.4674], ["N", 0.8333, 0.5, 0.4674], ["N", 0.0, 0.8333, 0.4674], ["N", 1.0, 0.3333, 0.4674], ["Ga", 0.1667, 0.6667, 0.4263], ["Ga", 0.3333, 1.0, 0.4263], ["Ga", 0.1667, 0.1667, 0.4263], ["Ga", 0.3333, 0.5, 0.4263], ["Ga", 0.5, 0.8333, 0.4263], ["Ga", 0.5, 0.3333, 0.4263], ["Ga", 0.6667, 0.6667, 0.4263], ["Ga", 0.8333, 1.0, 0.4263], ["Ga", 0.6667, 0.1667, 0.4263], ["Ga", 0.8333, 0.5, 0.4263], ["Ga", 0.0, 0.8333, 0.4263], ["Ga", 1.0, 0.3333, 0.4263], ["N", 0.0, 0.5, 0.4128], ["N", 0.1667, 0.8333, 0.4128], ["N", 0.0, 0.0, 0.4128], ["N", 0.1667, 0.3333, 0.4128], ["N", 0.3333, 0.6667, 0.4128], ["N", 0.3333, 0.1667, 0.4128], ["N", 0.5, 0.5, 0.4128], ["N", 0.6667, 0.8333, 0.4128], ["N", 0.5, 0.0, 0.4128], ["N", 0.6667, 0.3333, 0.4128], ["N", 0.8333, 0.6667, 0.4128], ["N", 0.8333, 0.1667, 0.4128], ["Ga", 0.0, 0.5, 0.3716], ["Ga", 0.1667, 0.8333, 0.3716], ["Ga", 0.0, 0.0, 0.3716], ["Ga", 0.1667, 0.3333, 0.3716], ["Ga", 0.3333, 0.6667, 0.3716], ["Ga", 0.3333, 0.1667, 0.3716], ["Ga", 0.5, 0.5, 0.3716], ["Ga", 0.6667, 0.8333, 0.3716], ["Ga", 0.5, 0.0, 0.3716], ["Ga", 0.6667, 0.3333, 0.3716], ["Ga", 0.8333, 0.6667, 0.3716], ["Ga", 0.8333, 0.1667, 0.3716], ["N", 0.1667, 0.6667, 0.3582], ["N", 0.3333, 1.0, 0.3582], ["N", 0.1667, 0.1667, 0.3582], ["N", 0.3333, 0.5, 0.3582], ["N", 0.5, 0.8333, 0.3582], ["N", 0.5, 0.3333, 0.3582], ["N", 0.6667, 0.6667, 0.3582], ["N", 0.8333, 1.0, 0.3582], ["N", 0.6667, 0.1667, 0.3582], ["N", 0.8333, 0.5, 0.3582], ["N", 0.0, 0.8333, 0.3582], ["N", 1.0, 0.3333, 0.3582], ["H", 0.3333, 1.0, 0.3367], ["H", 0.1667, 0.1667, 0.3367], ["H", 0.3333, 0.5, 0.3367], ["H", 0.5, 0.8333, 0.3367], ["H", 0.6667, 0.6667, 0.3367], ["H", 0.6667, 0.1667, 0.3367], ["H", 0.8333, 0.5, 0.3367], ["H", 0.0, 0.8333, 0.3367], ["H", 1.0, 0.3333, 0.3367], ["Ga", 0.9944, 0.5025, 0.997], ["Ga", 0.1649, 0.8352, 0.0025], ["Ga", 0.007, 0.009, 0.9995], ["Ga", 0.1628, 0.3354, 0.9963], ["Ga", 0.3337, 0.6711, 0.0036], ["Ga", 0.3329, 0.1623, 0.9988], ["Ga", 0.4983, 0.4966, 0.0014], ["Ga", 0.6673, 0.8294, 0.9991], ["Ga", 0.4896, 0.9917, 0.0015], ["Ga", 0.6681, 0.3337, 0.0007], ["Ga", 0.8272, 0.6618, 0.0019], ["Ga", 0.8264, 0.1632, 0.9996], ["N", 0.1647, 0.6664, 0.013], ["N", 0.3277, 0.9987, 0.0161], ["N", 0.1738, 0.177, 0.0133], ["N", 0.3302, 0.5011, 0.0128], ["N", 0.5045, 0.8314, 0.0141], ["N", 0.4989, 0.3301, 0.013], ["N", 0.6637, 0.6654, 0.0144], ["N", 0.8327, 0.9978, 0.0122], ["N", 0.6574, 0.1599, 0.0139], ["N", 0.8341, 0.5005, 0.0148], ["N", 0.9964, 0.8351, 0.0133], ["N", 0.9955, 0.3347, 0.0114], ["Ga", 0.1652, 0.6659, 0.0548], ["Ga", 0.3329, 0.0008, 0.0557], ["Ga", 0.1688, 0.1691, 0.0539], ["Ga", 0.3321, 0.4986, 0.0543], ["Ga", 0.5018, 0.8338, 0.0552], ["Ga", 0.4996, 0.3319, 0.0542], ["Ga", 0.6664, 0.6669, 0.0549], ["Ga", 0.8334, 0.9997, 0.0538], ["Ga", 0.6655, 0.1659, 0.0545], ["Ga", 0.834, 0.4999, 0.055], ["Ga", 0.9992, 0.8342, 0.0545], ["Ga", 0.9999, 0.3341, 0.0532], ["N", 0.0, 0.5, 0.0681], ["N", 0.1667, 0.8333, 0.0681], ["N", 0.0, 0.0, 0.0681], ["N", 0.1667, 0.3333, 0.0681], ["N", 0.3333, 0.6667, 0.0681], ["N", 0.3333, 0.1667, 0.0681], ["N", 0.5, 0.5, 0.0681], ["N", 0.6667, 0.8333, 0.0681], ["N", 0.5, 0.0, 0.0681], ["N", 0.6667, 0.3333, 0.0681], ["N", 0.8333, 0.6667, 0.0681], ["N", 0.8333, 0.1667, 0.0681], ["Ga", 0.0, 0.5, 0.1093], ["Ga", 0.1667, 0.8333, 0.1093], ["Ga", 0.0, 0.0, 0.1093], ["Ga", 0.1667, 0.3333, 0.1093], ["Ga", 0.3333, 0.6667, 0.1093], ["Ga", 0.3333, 0.1667, 0.1093], ["Ga", 0.5, 0.5, 0.1093], ["Ga", 0.6667, 0.8333, 0.1093], ["Ga", 0.5, 0.0, 0.1093], ["Ga", 0.6667, 0.3333, 0.1093], ["Ga", 0.8333, 0.6667, 0.1093], ["Ga", 0.8333, 0.1667, 0.1093], ["N", 0.1667, 0.6667, 0.1227], ["N", 0.3333, 1.0, 0.1227], ["N", 0.1667, 0.1667, 0.1227], ["N", 0.3333, 0.5, 0.1227], ["N", 0.5, 0.8333, 0.1227], ["N", 0.5, 0.3333, 0.1227], ["N", 0.6667, 0.6667, 0.1227], ["N", 0.8333, 1.0, 0.1227], ["N", 0.6667, 0.1667, 0.1227], ["N", 0.8333, 0.5, 0.1227], ["N", 0.0, 0.8333, 0.1227], ["N", 1.0, 0.3333, 0.1227], ["Ga", 0.1667, 0.6667, 0.1639], ["Ga", 0.3333, 1.0, 0.1639], ["Ga", 0.1667, 0.1667, 0.1639], ["Ga", 0.3333, 0.5, 0.1639], ["Ga", 0.5, 0.8333, 0.1639], ["Ga", 0.5, 0.3333, 0.1639], ["Ga", 0.6667, 0.6667, 0.1639], ["Ga", 0.8333, 1.0, 0.1639], ["Ga", 0.6667, 0.1667, 0.1639], ["Ga", 0.8333, 0.5, 0.1639], ["Ga", 0.0, 0.8333, 0.1639], ["Ga", 1.0, 0.3333, 0.1639], ["N", 0.0, 0.5, 0.1773], ["N", 0.1667, 0.8333, 0.1773], ["N", 0.0, 0.0, 0.1773], ["N", 0.1667, 0.3333, 0.1773], ["N", 0.3333, 0.6667, 0.1773], ["N", 0.3333, 0.1667, 0.1773], ["N", 0.5, 0.5, 0.1773], ["N", 0.6667, 0.8333, 0.1773], ["N", 0.5, 0.0, 0.1773], ["N", 0.6667, 0.3333, 0.1773], ["N", 0.8333, 0.6667, 0.1773], ["N", 0.8333, 0.1667, 0.1773], ["Ga", 0.0, 0.5, 0.2185], ["Ga", 0.1667, 0.8333, 0.2185], ["Ga", 0.0, 0.0, 0.2185], ["Ga", 0.1667, 0.3333, 0.2185], ["Ga", 0.3333, 0.6667, 0.2185], ["Ga", 0.3333, 0.1667, 0.2185], ["Ga", 0.5, 0.5, 0.2185], ["Ga", 0.6667, 0.8333, 0.2185], ["Ga", 0.5, 0.0, 0.2185], ["Ga", 0.6667, 0.3333, 0.2185], ["Ga", 0.8333, 0.6667, 0.2185], ["Ga", 0.8333, 0.1667, 0.2185], ["N", 0.1667, 0.6667, 0.232], ["N", 0.3333, 1.0, 0.232], ["N", 0.1667, 0.1667, 0.232], ["N", 0.3333, 0.5, 0.232], ["N", 0.5, 0.8333, 0.232], ["N", 0.5, 0.3333, 0.232], ["N", 0.6667, 0.6667, 0.232], ["N", 0.8333, 1.0, 0.232], ["N", 0.6667, 0.1667, 0.232], ["N", 0.8333, 0.5, 0.232], ["N", 0.0, 0.8333, 0.232], ["N", 1.0, 0.3333, 0.232], ["H", 0.3333, 1.0, 0.2534], ["H", 0.1667, 0.1667, 0.2534], ["H", 0.3333, 0.5, 0.2534], ["H", 0.5, 0.8333, 0.2534], ["H", 0.6667, 0.6667, 0.2534], ["H", 0.6667, 0.1667, 0.2534], ["H", 0.8333, 0.5, 0.2534], ["H", 0.0, 0.8333, 0.2534], ["H", 1.0, 0.3333, 0.2534], ["O", 0.8161, 0.2874, 0.9169], ["Si", 0.0226, 0.0374, 0.9318], ["O", 0.5501, 0.9982, 0.6297], ["Si", 0.4709, 0.9563, 0.7483], ["Si", 0.4859, 0.0847, 0.9073], ["Nb", 0.9766, 0.7095, 0.9429], ["Nb", 0.0672, 0.5258, 0.7063], ["O", 0.2207, 0.9591, 0.8076], ["O", 0.5691, 0.4672, 0.7221], ["O", 0.0377, 0.5771, 0.628], ["Si", 0.5633, 0.2037, 0.8614], ["O", 0.5449, 0.7489, 0.8197], ["O", 0.8142, 0.6499, 0.9634], ["O", 0.3728, 0.6102, 0.9383], ["O", 0.3915, 0.8937, 0.9697], ["Si", 0.9196, 0.221, 0.7384], ["Nb", 0.0058, 0.2244, 0.6563], ["Si", 0.2084, 0.8328, 0.8903], ["N", 0.8885, 0.1701, 0.8649], ["O", 0.5687, 0.121, 0.9366], ["O", 0.2273, 0.933, 0.8637], ["N", 0.2362, 0.5091, 0.851], ["O", 0.0258, 0.1581, 0.7343], ["Si", 0.4195, 0.4569, 0.7225], ["O", 0.2511, 0.2696, 0.8585], ["O", 0.2352, 0.0827, 0.7581], ["O", 0.1391, 0.4715, 0.9069], ["O", 0.164, 0.071, 0.9131], ["O", 0.0963, 0.1171, 0.6696], ["O", 0.5908, 0.0883, 0.8824], ["Si", 0.2189, 0.3627, 0.8351], ["O", 0.5186, 0.4492, 0.6277], ["O", 0.1449, 0.848, 0.6277], ["Nb", 0.8206, 0.1307, 0.8993], ["Si", 0.4159, 0.7312, 0.7035], ["O", 0.7446, 0.7039, 0.801], ["O", 0.159, 0.3874, 0.9598], ["O", 0.7081, 0.8852, 0.7742], ["O", 0.3151, 0.9027, 0.7595], ["N", 0.463, 0.2148, 0.8915], ["O", 0.7255, 0.3531, 0.9645], ["Si", 0.325, 0.9773, 0.834], ["Si", 0.5236, 0.6226, 0.9442], ["O", 0.8598, 0.6686, 0.6269], ["Si", 0.7401, 0.8224, 0.9268], ["N", 0.8384, 0.2216, 0.6293], ["O", 0.3386, 0.4112, 0.811], ["O", 0.831, 0.0471, 0.6656], ["Si", 0.1342, 0.5317, 0.8754], ["Si", 0.6647, 0.1772, 0.7074], ["Nb", 0.1835, 0.0186, 0.6564], ["O", 0.6382, 0.146, 0.6741], ["O", 0.6173, 0.2693, 0.628], ["O", 0.8932, 0.755, 0.7209], ["O", 0.506, 0.6174, 0.7739], ["O", 0.7979, 0.8065, 0.674], ["N", 0.9067, 0.8638, 0.9303], ["N", 0.3359, 0.1622, 0.6319], ["O", 0.0685, 0.2524, 0.8212], ["Si", 0.9061, 0.2025, 0.8304], ["Si", 0.2355, 0.4555, 0.9306], ["O", 0.5243, 0.0808, 0.725], ["O", 0.0396, 0.6378, 0.7328], ["Si", 0.7254, 0.0331, 0.784], ["O", 0.7497, 0.5608, 0.6818], ["O", 0.7855, 0.144, 0.9625], ["O", 0.3487, 0.1129, 0.9623], ["Si", 0.8632, 0.7203, 0.6882], ["O", 0.5236, 0.3223, 0.6748], ["Si", 0.7486, 0.5586, 0.7964], ["Si", 0.4439, 0.4563, 0.7847], ["Si", 0.8536, 0.435, 0.8413], ["Si", 0.5167, 0.8388, 0.6428], ["O", 0.8154, 0.5768, 0.7641], ["O", 0.1319, 0.3089, 0.6271], ["O", 0.2289, 0.7048, 0.8783], ["O", 0.2543, 0.6686, 0.6954], ["O", 0.6379, 0.7838, 0.9591], ["O", 0.6272, 0.6609, 0.9174], ["Si", 0.0066, 0.6956, 0.6397], ["Si", 0.6296, 0.7431, 0.7926], ["O", 0.3551, 0.8468, 0.8301], ["O", 0.8487, 0.168, 0.7683], ["O", 0.7124, 0.3413, 0.8604], ["O", 0.0609, 0.3536, 0.683], ["O", 0.7937, 0.1556, 0.7156], ["O", 0.3096, 0.3713, 0.9161], ["Si", 0.3154, 0.9603, 0.9511], ["O", 0.0463, 0.8271, 0.7666], ["O", 0.2709, 0.0205, 0.6862], ["O", 0.013, 0.5799, 0.9608], ["O", 0.5114, 0.8232, 0.6762], ["O", 0.5019, 0.4961, 0.9634], ["N", 0.3406, 0.3784, 0.7545], ["O", 0.0569, 0.7481, 0.906], ["O", 0.9809, 0.4927, 0.8654], ["Si", 0.2048, 0.9374, 0.7745], ["O", 0.1454, 0.8573, 0.9617], ["O", 0.9514, 0.512, 0.6805], ["O", 0.7799, 0.0608, 0.8159], ["N", 0.8405, 0.5469, 0.8215], ["O", 0.0595, 0.0787, 0.9643], ["O", 0.3082, 0.3162, 0.7042], ["O", 0.6644, 0.8423, 0.6306], ["Nb", 0.2963, 0.2269, 0.8933], ["O", 0.5753, 0.0157, 0.775], ["Si", 0.8175, 0.9141, 0.6498], ["Si", 0.4902, 0.3049, 0.6418], ["Nb", 0.2124, 0.2063, 0.7361], ["O", 0.5771, 0.4378, 0.791], ["O", 0.0114, 0.7696, 0.6707], ["Si", 0.6774, 0.1652, 0.6417], ["O", 0.4681, 0.8272, 0.7312], ["O", 0.9818, 0.1451, 0.9177], ["O", 0.707, 0.3383, 0.7122], ["O", 0.496, 0.7771, 0.8764], ["O", 0.0137, 0.3863, 0.7361], ["O", 0.7169, 0.9355, 0.9106], ["O", 0.3841, 0.7198, 0.6272], ["Nb", 0.4027, 0.7194, 0.8461], ["Si", 0.9456, 0.6947, 0.7473], ["N", 0.3302, 0.9384, 0.9157], ["Si", 0.6397, 0.4223, 0.6978], ["Si", 0.7294, 0.235, 0.946], ["O", 0.8802, 0.3279, 0.8219], ["N", 0.4627, 0.1334, 0.8346], ["O", 0.4346, 0.597, 0.7097], ["O", 0.9454, 0.9582, 0.6276]]}, "definitions": "The barrier for holes is the channel's valence edge less the insulator's, and that for electrons is the insulator's conduction edge less the channel's. By our own rule, the glass's valence edge passes over one filled level for every 20 anions, which in oxides usually puts it 0.2 to 0.7 eV under the highest, and with nitrogen can put it further. Its conduction edge passes over up to as many empty levels that are spread over fewer than ten atoms.", "run_times": ["r²SCAN and HSE06 on the channel's crystal (4 atoms): 11 s on 16 vCPUs (Intel Xeon).", "melt, quench and vibrations of the glass with PET-MAD, 6 runs (120 atoms): 1,281 to 1,448 s each on 4 vCPUs (Intel Xeon).", "r²SCAN relaxation of the glass in the DFT code, 6 runs (120 atoms): 197 to 695 s each on 16 vCPUs (AMD EPYC, Intel Xeon).", "levels of the glass in the DFT code, once with HSE06 and twice with dielectric-dependent PBE0, 6 runs (120 atoms): 261 to 996 s each on 16 vCPUs (AMD EPYC, Intel Xeon).", "melt and quench of the insulator on the channel with PET-MAD, 10 runs (296 atoms): 932 to 1,786 s each on 16 vCPUs (AMD EPYC, Intel Xeon).", "r²SCAN relaxation of the stack in the DFT code, 10 runs (386 atoms): 459 to 1,444 s each on 16 vCPUs (AMD EPYC, Intel Xeon)."]}